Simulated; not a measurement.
{"formula": "Ba3SmInS6", "space_group": "R-3c", "property": "refractive index and optical absorption", "method": {"name": "r²SCAN+rVV10 by independent particles, moved to HSE06's gap, without excitons, local fields, phonons or spin–orbit coupling", "program": "our DFT code"}, "notes": ["The 4f electrons of Sm are held in the core, so every transition from or to them is missing, and the real crystal can absorb light below these onsets.", "Spin–orbit coupling, which is left out, may lower the onsets.", "The onsets share the error of HSE06's gap. In our tests on six semiconductors with 4f electrons in the core, HSE06's gap was narrower than the measured one, mostly an edge of absorption, by 0.35 eV on average and by up to 0.6.", "The remaining notes are on the crystal's structure and ground state.", "Sm is calculated as trivalent, with its 4f electrons held in the core, so their moment and levels are left out. Its PAW file is pslibrary's, regenerated with an added f projector that was set by agreement with VASP.", "Sm's empty 4f level may really lie below the conduction band, and narrow the gap.", "The gap in r²SCAN+rVV10 is usually too narrow, unless a real 4f level lies inside it."], "structure": {"cell": {"a": 12.119, "c": 13.909}, "sites": [["Ba", "18e", 0.38, 0, 0.25], ["Sm", "6a", 0, 0, 0.25], ["In", "6b", 0, 0, 0], ["S", "36f", 0.0271, 0.1847, 0.3847]], "relaxed_in": "r²SCAN+rVV10", "starting_structure": "a measured one from the Crystallography Open Database"}, "values": {"refractive_index_at_long_wavelengths": 2.34, "electronic_permittivity": 5.46, "refractive_index_at_589_nm": 2.46, "refractive_index_at_589_nm_by_polarisation": {"across c": 2.42, "along c": 2.53}, "birefringence_at_long_wavelengths": 0.089, "birefringence_at_589_nm": 0.117, "abbe_number": 15, "onset_of_direct_absorption_at_1_per_μm_eV": 3.57, "onset_above_band_gap_eV": 0.17, "onset_of_direct_absorption_at_10_per_μm_eV": 3.73, "direct_absorption_at_589_nm_per_μm": 0, "efficiency_of_an_ideal_solar_cell_0.5_μm_thick_by_direct_absorption_percent": 1.0}, "ground_state": {"method": "r²SCAN+rVV10", "program": "our DFT code", "energy_above_hull_meV_per_atom": 0, "magnetic_order_without_4f_moments": "none"}, "notes_on_the_results": {"notes": ["Every transition is moved up by 0.57 eV, which makes the least direct gap 3.52 eV, as in HSE06. The band gap in HSE06 is 3.41 eV, and without phonons nothing is absorbed between the two.", "The transition across r²SCAN+rVV10's least direct gap, at Γ, is allowed: its Kane energy 2|p|²/m is 1.99 eV, as a mean over polarisations (0.00 across c and 6.0 along c). Another strong transition lies only 0.12 eV higher, and isn't counted.", "Some polarisation reaches 1 per μm at 3.53 eV, and at 3.64 eV all of them do, a spread of 0.11 eV. By axis, it is first reached at 3.64 eV across c and 3.53 eV along c.", "Up to 11 eV, the mean ε₂, smoothed, has peaks of 4.9 at 4.1 eV and 11 at 6.5 eV."], "on_the_method": {"known_error": "We have no test with 4f electrons held in the core, and in our tests on 54 other crystals with direct gaps over 1.2 eV, it missed the refractive index measured below the gap by 3% on average."}}, "run_times": {"this_property": ["Our DFT code, HSE06 single point with band energies (22 atoms, 3×3×3 k-mesh, bands at 3 k-points): 3.6 min on 16 vCPUs (AMD EPYC).", "Our DFT code, r²SCAN+rVV10 single point with independent-particle optics, 2 runs (22 atoms, 32 k-points): 44 s (1 k-point for the optics, 86 empty bands) and 21 min (146 empty bands) on 4 vCPUs (AMD EPYC).", "Together these used 2.4 vCPU-hours."]}}